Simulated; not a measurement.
{"formula": "AgNi2F6", "space_group": "P4_2/mnm", "property": "altermagnetism and spin splitting", "method": {"name": "r²SCAN+U (U = 2.4 eV on Ni)", "program": "dft", "known_error": "Its classing of a given order agreed with a second analysis for all 137 antiferromagnets in our tests, and r²SCAN overstated the largest splitting by 40% in the one metal that we set against photoemission (Yang et al., arXiv:2405.12575)."}, "notes": ["The remaining notes are on the crystal's structure and ground state.", "r²SCAN+U can choose the wrong magnetic order, or give one to a crystal that really has none."], "caution": "The crystal's structure or ground state is in some doubt; see the notes after the results.", "structure": {"cell": {"a": 4.727, "c": 9.803}, "sites": [["Ag", "2a", 0, 0, 0], ["Ni", "4e", 0, 0, 0.3311], ["F", "4f", 0.3137, 0.3137, 0], ["F", "8j", 0.2942, 0.2942, 0.3168]], "relaxed_in": "r²SCAN+U (U = 2.4 eV on Ni)", "starting_structure": "a calculated one from the Alexandria database"}, "values": {"is_altermagnet": true, "largest_spin_moment_within_a_sphere_μB": 1.73, "wave_type": "d", "mean_splitting_in_the_top_1_eV_of_filled_states_eV": 0.034, "mean_splitting_in_the_bottom_1_eV_of_empty_states_eV": 0.14, "largest_splitting_in_those_filled_states_eV": 0.284, "is_clearly_below_other_sorts_of_order": true, "best_other_order_less_best_altermagnet_meV_per_magnetic_atom": 3.4}, "ground_state": {"method": "r²SCAN+U", "program": "dft", "energy_above_hull_meV_per_atom": 43, "magnetic_order": "antiferromagnetic"}, "notes_on_the_results": {"notes": ["In the calculated order, spins are parallel out to 3.31 Å, and opposed in all of the Ni–Ni pairs at 3.70 Å and in all of the Ag–Ni pairs at 3.73 Å. The real crystal's pattern can be another.", "It is an altermagnet, of d-wave type. No translation or inversion takes one spin's atoms to the other's, but a fourfold screw rotation does. So the two spins' bands are split, with a sign that changes across two surfaces through Γ. Of the orders that were searched, the best that isn't an altermagnet lies 6.2 meV per Ag or Ni atom higher. That compares the best order of each sort on the structure and k-points of the search's rougher runs, and so leaves out what each gains by relaxing. An order that alternates from cell to cell is no altermagnet. For each of the 5 distinct ways to double the cell, the one that is most like this order was also run, with no atom moved from this order's own relaxed structure. The lowest of those, which alternates across the (001) planes, lies 3.4 meV per Ag or Ni atom higher. The energy that is given for the best other order counts the lowest of the doubled cells too.", "The splittings leave out spin–orbit coupling, and are between each band and the same band of the other spin at its k-point. A mean splitting is over a mesh of 1,009 k-points that is skewed to keep off the planes where symmetry allows no splitting. The largest splitting found in the top 1 eV of the filled states is 0.28 eV, between −0.53 and −0.25 eV from the valence top, at a point near k = (0.25, 0.25, 0.5). Bands are paired in order of energy, which understates a splitting where they cross. Here k is in the reciprocal axes of the conventional cell.", "The remaining notes are on the crystal's structure and ground state.", "The crystal has moments on Ag, which has no U, and in our tests on such compounds the gap in r²SCAN+U was typically a third of HSE06's."]}, "run_times": {"this_property": ["r²SCAN+U single point with band energies, 2 runs (18 atoms, 192 k-points, bands at 252 k-points, spin-polarised): 33 to 35 s each on 16 vCPUs (AMD EPYC).", "r²SCAN+U single point, 6 runs (spin-polarised): from 11 s (18 atoms, 128 k-points) to 59 s (36 atoms, 64 k-points) on 16 vCPUs (AMD EPYC), summing to 3.1 min.", "Together these used 68 vCPU-minutes."]}}